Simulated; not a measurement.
{"formula": "Zr5Ti7O24", "space_group": "Pc", "property": "point defect", "of": {"defect": "Cl on O's site", "site": ["O", "2a", 0.2847, 0.1814, 0.065]}, "method": {"name": "HSE06 supercell at one k-point, with the atoms held where r²SCAN left them after a search in PBEsol, and corrected for its size", "program": "VASP 6.6.1, with our DFT code for the band gap and the permittivities, and pydefect 0.10.1 for the correction", "known_error": "Twenty donors' levels were 0.13 eV from measured ones on average, but the eight deeper than 0.1 eV were 0.3 off and the worst 1.2."}, "notes": ["Only the nearest neighbours are listed, so longer bonds may be left out.", "In such a compound of Ti, HSE06's gap may be too wide as well as too narrow, and the levels' depths err with it.", "The remaining notes are on the crystal's structure and ground state.", "In a wide-gap oxide of Ti, V, Nb, Ta, Mo or W, the gap in r²SCAN is typically 0 to 15% below the measured edge of absorption, by our tests."], "caution": "Some of these results are doubtful; see the notes after them.", "values": {"host_band_gap_eV": 4.84, "stable_charges": null, "transition_levels": [{"charges": "+1/0", "above_valence_band_eV": null, "below_conduction_band_eV": null}]}, "structure": {"cell": {"a": 5.352, "b": 14.392, "c": 11.375, "beta": 118.16}, "sites": [["Zr", "2a", 0, 0.0793, 0], ["Zr", "2a", -0.0001, 0.2516, 0.466], ["Zr", "2a", 0.2874, 0.2568, 0.2207], ["Zr", "2a", 0.4994, 0.2549, 0.9707], ["Zr", "2a", 0.7786, 0.251, 0.7159], ["Ti", "2a", 0.2982, 0.4179, 0.6835], ["Ti", "2a", 0.3534, 0.0835, 0.7489], ["Ti", "2a", 0.4155, 0.4204, 0.4347], ["Ti", "2a", 0.4724, 0.0847, 0.4928], ["Ti", "2a", 0.8022, 0.4223, 0.1843], ["Ti", "2a", 0.8403, 0.0845, 0.2418], ["Ti", "2a", 0.9175, 0.419, 0.9337], ["O", "2a", 0.0141, 0.3302, 0.6259], ["O", "2a", 0.0565, 0.34, 0.328], ["O", "2a", 0.072, 0.0065, 0.1698], ["O", "2a", 0.0834, 0.3317, 0.8738], ["O", "2a", 0.0777, 0.0225, 0.4038], ["O", "2a", 0.1894, 0.4887, 0.5177], ["O", "2a", 0.1939, 0.1678, 0.8156], ["O", "2a", 0.198, 0.4902, 0.2686], ["O", "2a", 0.2263, 0.1692, 0.3536], ["O", "2a", 0.2847, 0.1814, 0.065], ["O", "2a", 0.3235, 0.1621, 0.6029], ["O", "2a", 0.4477, 0.3372, 0.5779], ["O", "2a", 0.5115, 0.3382, 0.1253], ["O", "2a", 0.5539, 0.3383, 0.8287], ["O", "2a", 0.5504, 0.0024, 0.6509], ["O", "2a", 0.5774, 0.0079, 0.909], ["O", "2a", 0.5922, 0.3347, 0.3775], ["O", "2a", 0.6928, 0.4904, 0.0182], ["O", "2a", 0.6956, 0.4869, 0.7674], ["O", "2a", 0.6945, 0.1738, 0.3105], ["O", "2a", 0.7139, 0.1636, 0.8478], ["O", "2a", 0.7669, 0.1699, 0.5606], ["O", "2a", 0.8276, 0.1657, 0.1039], ["O", "2a", 0.9457, 0.339, 0.0776]], "relaxed_in": "r²SCAN", "starting_structure": "a calculated one from the Materials Project"}, "ground_state": {"method": "r²SCAN", "program": "our DFT code", "energy_above_hull_meV_per_atom": 13, "magnetic_order": "none"}, "notes_on_the_results": {"notes": ["Charges from +1 to −1 were calculated, in a supercell of 144 atoms whose images lie 10.7 Å apart. There, at one mean-value k-point, away from Γ, VASP relaxed twelve defect structures with PBEsol, and then, with r²SCAN, the best at each charge that the defect held. A relaxation stops, often at its first step in the second functional, once it is predicted to gain under 4 meV more in the first or 8 meV in the second, and that gain is counted. One that runs out of steps may have up to 50 meV left. The size correction (after Kumagai and Oba) uses a static permittivity of 22 to 65 by axis. Of three sites it is on the one that is lowest at a charge of +1, by 0.15 and 0.27 eV in PBEsol. Its other charges were started only there, and on another site its levels may differ. Of the 24 sites that O has, only three were calculated.", "VASP then ran HSE06 on two of the defect's structures and on the perfect cell, with the atoms held. Those are the states that were stable in r²SCAN or might become so, and the hybrid hasn't tested any other charge. The valence-band top is the perfect cell's highest level, moved by r²SCAN's step from its k-point to the true top, and the gap of 4.8 eV is HSE06's by our DFT code.", "The study in r²SCAN has these doubts. An electron traps itself beside it by 0.63 eV, and in the perfect crystal by 0.54 eV, so the defect hardly binds it, and the energy and levels at a charge of 0 aren't counted. The hybrid ran only on its structures, so a level beside a charge of 0 isn't settled here either.", "As the Fermi level rises through the gap, the defect's charge seems to go from +1 to 0. (+1/0) isn't settled, and came out 4.01 eV above the valence-band top and 0.83 eV below the conduction-band bottom. No negative state was found to be stable in the gap (but no starting structure put a second electron into the first one's distortion).", "Counting from the valence-band top, the study from r²SCAN's energies, in the same gap, has (+1/0) at 4.21 eV. That study's energy at a charge of 0 isn't plain r²SCAN's, whose self-interaction tends to spread a carrier. The trapped electron's energy is taken from its orbital, as calculated in the same structure without that carrier. Not all of that study's levels are settled.", "At a charge of +1, it has 3 Zr at 2.42 to 2.54 Å, 6 O at 2.66 to 2.89 Å and 1 Ti at 2.84 Å, where O had 3 Zr at 1.99 to 2.18 Å, 6 O at 2.50 to 2.94 Å and 1 Ti at 3.03 Å, and lies 0.4 Å off the site. At a charge of 0, with one unpaired electron and 87% of the atoms' spin on one Ti, it has 3 Zr at 2.43 to 2.56 Å, 6 O at 2.62 to 2.93 Å and 1 Ti at 2.78 Å, where O had 3 Zr at 1.99 to 2.18 Å and 6 O at 2.50 to 2.94 Å, and lies 0.4 Å off the site.", "With self-interaction taken out, the study in r²SCAN traps an electron 0.63 eV from the conduction-band bottom, at a charge of 0. Methods can differ by half an eV or more on such a carrier, even on one structure.", "At a charge of −1 the extra electrons spread widely from each of the search's usual starting structures that settled in PBEsol, whose conduction band lies too low. So four distorted starting structures were relaxed again at a k-point where that band lies 0.05 eV higher. None gave a settled structure with those electrons localised in the gap. A DX centre isn't ruled out."]}, "run_times": {"this_property": ["Our DFT code, r²SCAN single point (72 atoms, 20 k-points): 83 s on 4 vCPUs (Intel Xeon 6975P-C).", "Our DFT code, HSE06 single point with band energies (72 atoms, 8 k-points, bands at 3 k-points): 11 min on 32 vCPUs (Intel Xeon).", "Our DFT code, r²SCAN single point with band energies (72 atoms, 24 k-points, bands at 4 k-points): 99 s on 4 vCPUs (AMD EPYC 9R45).", "Our DFT code, r²SCAN DFPT Γ-point phonons, permittivity and Born charges with their ground state (72 atoms, 20 k-points, further k-points of its own for the field's response): 17 min on 16 vCPUs (AMD EPYC).", "pydefect, finite-size charge corrections, 15 runs: 2 to 4 s each on 4 vCPUs, summing to 45 s.", "Its runs, timed or not, include those on the perfect crystal, and the semilocal search for the defect's structures."]}}